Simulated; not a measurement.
{"formula": "Na2MnF5", "space_group": "P2_1/c", "property": "refractive index and optical absorption", "method": {"name": "r²SCAN+U by independent particles, moved to HSE06's gap, without excitons, local fields, phonons or spin–orbit coupling", "program": "dft", "known_error": "We have no test on magnets, and in our tests on 54 other crystals with direct gaps over 1.2 eV, it missed the refractive index measured below the gap by 3% on average."}, "notes": ["In a magnet one shift for all transitions is crude, and those within an ion's own shell, which colour many such crystals, are missing.", "The onsets share the error of HSE06's gap. In our tests on 44 magnetic insulators of 3d metals, HSE06 missed the measured gap, mostly an edge of absorption, by 0.7 eV on average, and was usually too wide.", "Coordinates of k are in the reciprocal axes of the conventional cell.", "The remaining notes are on the crystal's structure and ground state.", "In our tests on five chlorides and bromides, the gap in r²SCAN with a U was up to 1.5 eV too narrow. We have tested no fluoride, whose gap may be several eV too narrow.", "r²SCAN+U can choose the wrong magnetic order, or give one to a crystal that really has none."], "values": {"refractive_index_at_long_wavelengths": 1.44, "electronic_permittivity": 2.06, "refractive_index_at_589_nm": 1.45, "refractive_index_at_589_nm_by_polarisation": {"at 5° from a": 1.4, "along b": 1.47, "nearly perpendicular to the ab plane": 1.47}, "birefringence_at_long_wavelengths": 0.071, "birefringence_at_589_nm": 0.076, "abbe_number": 56, "onset_of_direct_absorption_at_1_per_μm_eV": 5.77, "onset_above_band_gap_eV": 1.7, "onset_of_direct_absorption_at_10_per_μm_eV": 6.86, "direct_absorption_at_589_nm_per_μm": 0, "efficiency_of_an_ideal_solar_cell_0.5_μm_thick_by_direct_absorption_percent": 0.0}, "structure": {"cell": {"a": 7.704, "b": 5.21, "c": 10.801, "beta": 108.87}, "sites": [["Na", "4e", 0.1503, 0.0145, 0.3698], ["Na", "4e", 0.3443, 0.5637, 0.182], ["Mn", "2a", 0, 0, 0], ["Mn", "2b", 0.5, 0, 0], ["F", "4e", 0.0504, 0.6501, 0.6675], ["F", "4e", 0.11, 0.1973, 0.5728], ["F", "4e", 0.2503, 0.6709, 0.5027], ["F", "4e", 0.3787, 0.2147, 0.8615], ["F", "4e", 0.4957, 0.749, 0.8767]], "relaxed_in": "r²SCAN+U (U = 1.7 eV on Mn)", "starting_structure": "a calculated one from the Materials Project"}, "ground_state": {"method": "r²SCAN+U", "program": "dft", "energy_above_hull_meV_per_atom": 0, "magnetic_order": "antiferromagnetic"}, "notes_on_the_results": {"notes": ["Every transition is moved up by 1.84 eV, which makes the least direct gap 4.08 eV, as in HSE06. That is also its band gap, to within 0.02 eV.", "The transition across r²SCAN+U's least direct gap, at the zone-boundary point k = (0.5, 0.5, 0), is forbidden or nearly so: its Kane energy 2|p|²/m is under 0.01 eV. No transition at that point up to 3.0 eV higher has a mean Kane energy of 1 eV.", "Direct absorption that is under 1 per μm, but can still matter in a thick piece, begins at the least direct gap of 4.08 eV.", "Some polarisation reaches 1 per μm at 5.75 eV, and each has done so by 6.20 eV. But they don't all reach it at once until 6.61 eV.", "Up to 11 eV, the mean ε₂, smoothed, has 5 peaks, of which the lowest in energy and the most prominent are 1.5 at 7.2 eV, 1.9 at 8.3 eV, 1.5 at 9.1 eV and 1.9 at 10.8 eV."]}, "run_times": {"this_property": ["HSE06 single point with band energies (32 atoms, 18 k-points, bands at 6 k-points, spin-polarised): 95 s on 16 vCPUs (AMD EPYC).", "r²SCAN+U single point with independent-particle optics, 2 runs (32 atoms, 96 k-points, spin-polarised): 1.7 min (1 k-point for the optics, 65 empty bands) and 49 min (111 empty bands) on 16 vCPUs (AMD EPYC).", "Together these used 14 vCPU-hours."]}}